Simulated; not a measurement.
{"formula": "Na2SnGeCl6", "space_group": "R3", "property": "spin–orbit splittings at the band edges", "method": {"name": "r²SCAN with spin–orbit coupling", "program": "dft", "known_error": "In our tests on 11 semiconductors with no atom heavier than tellurium, r²SCAN's split-off energies were typically 5% under the measured ones (in Carrier and Wei, arXiv:cond-mat/0403409), while its gaps are usually too narrow, and its spin splittings have had only one test against measurement (Sakano et al., arXiv:1205.3005)."}, "notes": ["The bands, and so the gap, were made self-consistent with spin–orbit coupling, with no atom moved.", "Coordinates of k are in the reciprocal axes of the conventional cell.", "The remaining notes are on the crystal's structure and ground state.", "The gap of a halide in r²SCAN+rVV10 is typically 25 to 35% too narrow, by our tests."], "values": {"r²SCAN_gap_without_the_coupling_eV": 3.82, "r²SCAN_gap_with_the_coupling_eV": 3.74, "valence_top_at": "Γ", "conduction_bottom_at": "near k = (0.06, 0, 0.06)", "valence_spin_splitting_meV": 0, "valence_spin_splitting_coefficient_α_eV_Å": 0.09, "conduction_spin_splitting_meV": 33, "conduction_spin_splitting_coefficient_α_eV_Å": 0.38}, "structure": {"cell": {"a": 7.209, "c": 18.879}, "sites": [["Na", "3a", 0, 0, 0], ["Na", "3a", 0, 0, 0.4902], ["Sn", "3a", 0, 0, 0.1873], ["Ge", "3a", 0, 0, 0.6745], ["Cl", "9b", 0.0216, 0.293, 0.1026], ["Cl", "9b", 0.0497, 0.7563, 0.6007]], "relaxed_in": "r²SCAN+rVV10", "starting_structure": "a calculated one from the Alexandria database"}, "ground_state": {"method": "r²SCAN+rVV10", "program": "dft", "energy_above_hull_meV_per_atom": 31, "magnetic_order": "none"}, "notes_on_the_results": {"notes": ["Without the coupling, neither edge is a threefold level that lies clear of the other bands, so no split-off energy is given.", "Spins at the valence edge: the band's two branches lie within 1 meV of each other. Near Γ they part by 2αk, with a linear coefficient α of 0.09 eV Å across [0 0 1] and next to nothing along it. The spins circle round the point at right angles to k, in Rashba's pattern. Their component along any one axis makes up at most 50% of their squared length, with each direction of k weighted by its splitting squared. Rashba's pattern makes up 94% of the spins' squared length, with the same weights.", "Spins at the conduction edge: the band's two branches lie 33 meV apart. The edge lies 0.059 Å⁻¹ from Γ, where time reversal makes them meet, and 8.1 meV lower than the band there. Near Γ they part by 2αk, with a linear coefficient α of 0.38 eV Å along [0 0 1] and 0.27 across it. The edge's offset is partly in a direction with less splitting, and parts the levels only as 0.044 Å⁻¹ would at the largest α. The spins keep mostly to one axis, along [0 0 1]. Their component along it makes up 100% of their squared length, with each direction of k weighted by its splitting squared. But the spin–orbit field that splits the branches keeps less to one axis than the spins do, since they follow it more fully along some axes than along others. The field's share, which is the largest α² over the sum of α² along α's three principal axes, is 49%, and counts as the overall share. Rashba's pattern makes up 0% of the spins' squared length, with the same weights."]}, "run_times": {"this_property": ["r²SCAN single point, 2 runs (10 atoms): 7 s (50 k-points) and 9 s (5×5×5 k-mesh) on 4 vCPUs (AMD EPYC).", "r²SCAN single point with band energies, 3 runs (10 atoms, 50 k-points): from 7 s (bands at 18 k-points) to 12 s (bands at 41 k-points) on 4 vCPUs (AMD EPYC), summing to 30 s.", "r²SCAN+SOC single point with band energies (10 atoms, 50 k-points, with a search for the band edges over many further k-points): 15 s on 16 vCPUs (AMD EPYC).", "Together these used 7.1 vCPU-minutes."]}}